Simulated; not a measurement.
{"formula": "La2ScPt4Sn3", "space_group": "P-4m2", "property": "plasma frequency and Fermi velocity", "method": {"name": "r²SCAN", "program": "The DFT code and BoltzTraP2 26.3.1", "known_error": "In our tests on 28 metals, its plasma frequencies missed the measured ones by 13% in the median and were mostly too high, most of all in the magnets Fe and FeSn, at 1.7 and 2.6 times the measured."}, "notes": ["BoltzTraP2 interpolated the bands from 228 irreducible k-points. The sums over the Fermi surface are at 300 K, without spin–orbit coupling. The plasma frequency is Drude's, unscreened. All electrons are taken to have one mean free path λ, which isn't calculated. Correlations that make electrons heavier are left out."], "values": {"plasma_frequency_eV": 3.14, "rms_fermi_velocity_1e5_m_per_s": 3.14, "resistivity_times_mean_free_path_1e-16_ohm_m2": 19.3, "lowest_plasma_frequency_eV": 2.5, "highest_plasma_frequency_eV": 3.42, "resistivity_times_mean_free_path_along_best_axis_1e-16_ohm_m2": 15.9, "resistivity_times_mean_free_path_along_worst_axis_1e-16_ohm_m2": 33.6}, "structure": {"cell": {"a": 4.587, "c": 10.828}, "sites": [["La", "2g", 0, 0.5, 0.2661], ["Sc", "1a", 0, 0, 0], ["Pt", "1c", 0.5, 0.5, 0.5], ["Pt", "1d", 0, 0, 0.5], ["Pt", "2g", 0, 0.5, 0.867], ["Sn", "1b", 0.5, 0.5, 0], ["Sn", "2g", 0, 0.5, 0.6269]], "relaxed_in": "r²SCAN", "starting_structure": "a calculated one from the Alexandria database"}, "ground_state": {"method": "r²SCAN", "program": "dft", "energy_above_hull_meV_per_atom": 73, "magnetic_order": "none"}, "notes_on_the_results": {"notes": ["The plasma frequency is 3.42 eV in the ab plane and 2.50 along c, with a root mean square of 3.14. On their own k-mesh, these sums have 0.87 states per eV and atom at the Fermi level.", "The resistivity times λ is 15.9 × 10⁻¹⁶ Ω m² in the ab plane and 33.6 along c, with a harmonic mean of 19.3."]}, "run_times": {"this_property": ["r²SCAN single point with band energies (10 atoms, 196 k-points, bands at 40 k-points): 18 s on 4 vCPUs (AMD EPYC).", "r²SCAN single point with band energies, 4 runs (10 atoms, 196 k-points): from 14 s (bands at 228 k-points) to 44 s (bands at 320 k-points) on 16 vCPUs, summing to 1.8 min.", "BoltzTraP2, band interpolation and Boltzmann transport, 3 runs (10 atoms, 7 bands): from 3 s (40 irreducible k-points) to 4 s (228 irreducible k-points) on 4 vCPUs (AMD EPYC), summing to 10 s.", "Together these used 30 vCPU-minutes."]}}